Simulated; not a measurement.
{"material": "amorphous SiO₂/largely crystalline HfO₂ with an oxide layer of 50% La and 50% Y", "family": "dipole layers between amorphous silica and largely crystalline hafnia", "design": {"dopant": "Y", "codopant": "La", "share": 50}, "added_cations_1e14_per_cm2": {"La": 3.63, "Y": 3.63}, "method": "Learned potentials made this structure. NEP89 quenched the two films, and PET-MAD relaxed them, and then, with every mass set to 25 u, melted the middle of the stack at 5000 K, held it at 3200 K for 4.5 ps, cooled it to 1400 K in 9 ps and then to 100 K, and relaxed it. r²SCAN at 500 eV (PAW, Γ point, dipole correction) then relaxed it for up to 12 steps, towards 0.12 eV/Å. Atoms tagged 0 stayed where the potentials put them, and those tagged 2 moved as one body. The undoped stacks' and crystalline oxides' values were calculated beforehand in the DFT code, with the same PAW files. A threshold shift is the vacuum step of a blank, which is the same stack with a layer of HfO₂, less this stack's.", "check_against_measurements": "This method missed its check: for six elements, differences between mean shifts were 0.32 V off, where 0.25 was allowed and predicting no change gives 0.44. That supports a large change's direction, and not its size. The other quantities are unchecked. Measured with Y alone, in other stacks: −0.14 V for 0.1 nm of its oxide, and −0.22 V for 0.7 nm (Zheng et al., IEEE Transactions on Electron Devices, 2022).", "limits": "There is no silicon channel, gate metal or fixed charge, and the layer was put at the interface by hand. The potentials have no explicit long-range electrostatics. PET-MAD's energies favour large dipoles more than r²SCAN's do, so it probably exaggerates differences between layers. The slab's free faces can set its gap. The melt's height is fixed by an assumed volume for each oxide, which the added thickness mostly repeats.", "note": "This is one small glass. Its step scatters from glass to glass by 0.6 to 1.2 V, depending on the layer, so only the mean of many is a prediction. A state's shares are as the DFT code divides it among the atoms, and another division would give other shares.", "zero_of_the_shifts": "The blank only adds HfO₂ to HfO₂, which should shift nothing, yet its vacuum step lies 0.26 ± 0.05 V from that of the stack with no layer, for an unknown cause. So the zero of these shifts is unsure by about that much, and those from the blank were mostly more negative than the measured ones.", "threshold_shift_of_all_cells_V": {"mean": -0.47, "standard_error": 0.073, "cells": 127, "mean_from_the_stack_with_no_layer": -0.209}, "r2SCAN": {"vacuum_step_hafnia_less_silica_eV": -1.421, "slab_gap_eV": 4.288, "highest_filled_state_shares": {"O": 0.96, "Si": 0.01, "Hf": 0.01, "La": 0.0, "Y": 0.02}, "lowest_empty_state_shares": {"O": 0.41, "Si": 0.0, "Hf": 0.52, "La": 0.05, "Y": 0.01}, "threshold_shift_V": 0.126, "largest_force_left_eV_per_angstrom": 0.087, "dopants": {"La": {"effective_coordination_number": 5.09, "oxygen_bond_angstrom": 2.426, "share_of_its_oxygens_on_Si": 0.44, "share_of_its_oxygens_on_Hf": 0.56}, "Y": {"effective_coordination_number": 5.17, "oxygen_bond_angstrom": 2.262, "share_of_its_oxygens_on_Si": 0.45, "share_of_its_oxygens_on_Hf": 0.6}}, "Si_O_Si_bridges": 42, "oxygens_on_one_Si": 12, "O_O_bonds": 0}, "structure_from_the_learned_potentials": {"cell_angstrom": [10.5, 10.5, 29.0], "elements": "O O Si O O O O Si O O O Si O O O Si O Si Si O O O O O O O Si O Si Si O O O Si O O Si O Si O Si O O O O Si O O Si O Si O O O O Si O O Si O O Si Si O O Si Si O Si Si O O O O Hf O O O O O O O O O Hf Hf O Hf Hf O O Hf O Hf O O O Hf O Hf Hf O O O O O O Hf Hf O O O Hf Hf O O Hf O Hf O O Hf O O O Hf O O O O Hf Hf O Hf O O O Hf O O O O Hf Hf La Y O O O Y O O O O Y La O Y O O O La La O", "tags": "10001001100001100100101100100110101011111001100111110011100001001111001122121112221222121112211211212121222122111212121122221221111222112111212111111111111111111111", "positions_angstrom": [[6.474, 9.012, 9.706], [10.329, 9.98, 5.247], [3.38, 1.358, 5.95], [6.757, 5.049, 8.143], [0.536, 9.553, 9.912], [6.169, 8.656, 5.446], [4.841, 9.188, 7.629], [3.758, 9.085, 11.636], [7.44, 1.186, 11.569], [3.032, 5.545, 5.021], [8.821, 7.913, 5.322], [7.364, 7.682, 5.99], [7.902, 3.769, 6.175], [8.628, 7.593, 10.078], [3.412, 2.08, 10.316], [0.332, 0.782, 6.065], [10.494, 8.426, 7.355], [4.262, 2.053, 8.931], [10.331, 9.633, 8.444], [9.469, 2.91, 8.171], [9.201, 5.111, 10.015], [4.723, 3.605, 8.771], [5.32, 5.43, 10.468], [5.321, 0.822, 9.181], [10.488, 4.592, 6.466], [1.016, 7.548, 5.056], [9.968, 3.798, 9.444], [3.54, 8.05, 5.684], [9.413, 3.357, 6.61], [8.053, 2.554, 11.075], [0.96, 7.479, 14.314], [0.295, 0.471, 7.668], [9.631, 2.686, 10.613], [10.304, 8.426, 5.725], [4.159, 0.125, 12.083], [1.853, 0.997, 5.629], [0.959, 9.889, 11.45], [7.604, 6.035, 11.929], [3.124, 1.424, 11.768], [2.097, 6.016, 12.198], [0.848, 6.26, 13.166], [9.912, 2.078, 5.743], [6.963, 6.157, 5.686], [7.011, 3.356, 10.122], [0.891, 4.453, 8.947], [3.625, 4.202, 5.788], [1.872, 6.428, 7.187], [4.532, 8.008, 12.553], [7.821, 8.504, 9.015], [3.972, 9.091, 10.035], [5.968, 4.426, 9.427], [8.372, 5.065, 14.334], [3.558, 1.579, 7.557], [3.666, 2.724, 5.098], [5.783, 0.05, 14.941], [5.153, 9.706, 9.112], [1.606, 0.882, 11.621], [4.324, 0.111, 5.483], [2.386, 6.914, 5.703], [5.187, 4.408, 6.155], [7.48, 7.823, 7.589], [8.943, 6.343, 11.029], [4.714, 9.126, 6.027], [2.556, 3.998, 7.011], [6.741, 8.484, 16.464], [7.491, 4.884, 13.033], [5.101, 4.739, 14.968], [10.427, 9.766, 12.686], [6.7, 4.818, 6.532], [1.29, 4.928, 7.423], [10.09, 6.551, 12.133], [8.75, 9.788, 8.73], [6.368, 5.686, 23.914], [1.118, 8.44, 22.154], [4.544, 5.63, 19.878], [1.11, 5.712, 21.962], [9.664, 4.06, 16.486], [2.598, 9.85, 15.032], [8.171, 1.496, 14.671], [4.622, 8.442, 22.142], [4.621, 0.467, 21.957], [6.368, 0.436, 23.91], [9.523, 9.606, 15.872], [2.866, 5.688, 23.908], [9.871, 9.56, 22.451], [8.116, 1.723, 23.547], [3.234, 7.002, 19.501], [8.117, 6.972, 23.544], [1.298, 0.559, 19.894], [6.44, 4.496, 20.325], [2.979, 4.398, 20.343], [4.618, 1.725, 23.54], [4.617, 3.191, 22.151], [4.483, 0.504, 19.674], [6.121, 6.93, 19.497], [9.868, 8.125, 23.979], [3.438, 7.439, 16.657], [6.506, 8.6, 18.477], [6.366, 8.127, 23.966], [7.986, 0.718, 19.88], [4.618, 6.977, 23.535], [1.668, 4.288, 17.53], [6.366, 2.877, 23.975], [6.411, 9.775, 20.25], [1.114, 3.188, 22.151], [9.865, 5.683, 23.914], [8.124, 8.437, 22.154], [0.593, 9.776, 14.569], [9.863, 4.307, 22.444], [9.865, 2.875, 23.972], [6.084, 5.576, 15.92], [9.717, 4.78, 20.062], [7.967, 5.845, 19.856], [2.864, 4.308, 22.444], [8.602, 2.378, 18.989], [2.871, 8.126, 23.965], [2.715, 8.366, 18.266], [9.871, 0.434, 23.923], [2.856, 3.189, 18.757], [9.85, 10.179, 20.131], [2.865, 2.876, 23.971], [2.871, 9.559, 22.44], [8.124, 0.461, 21.966], [4.619, 5.712, 21.958], [0.692, 4.944, 14.17], [1.116, 1.723, 23.543], [2.872, 0.435, 23.908], [3.815, 5.652, 14.563], [4.634, 9.428, 18.253], [7.82, 4.769, 18.137], [6.496, 3.184, 18.359], [6.368, 4.308, 22.445], [8.114, 3.184, 22.151], [1.115, 6.974, 23.543], [0.866, 2.246, 18.875], [6.141, 1.762, 19.757], [8.115, 5.711, 21.962], [10.069, 3.695, 18.39], [0.932, 7.424, 17.52], [2.871, 9.693, 20.254], [1.113, 0.465, 21.962], [7.936, 10.146, 18.141], [6.374, 9.56, 22.44], [7.498, 0.238, 16.04], [3.049, 1.581, 15.478], [9.804, 3.103, 14.568], [4.684, 4.208, 18.35], [4.826, 3.201, 15.284], [5.895, 4.67, 13.404], [1.83, 6.001, 16.026], [3.816, 1.588, 17.9], [6.78, 1.826, 16.992], [0.761, 1.337, 14.848], [3.504, 2.326, 13.033], [9.955, 8.977, 17.981], [8.192, 6.169, 16.296], [2.172, 8.871, 11.842], [4.144, 5.831, 12.203], [2.957, 1.732, 20.26], [8.071, 3.439, 12.521], [8.451, 7.432, 18.62], [4.645, 8.427, 15.073], [6.096, 1.694, 13.355], [1.372, 9.99, 18.186]]}, "structure_after_r2SCAN": {"cell_angstrom": [10.5, 10.5, 29.0], "elements": "O O Si O O O O Si O O O Si O O O Si O Si Si O O O O O O O Si O Si Si O O O Si O O Si O Si O Si O O O O Si O O Si O Si O O O O Si O O Si O O Si Si O O Si Si O Si Si O O O O Hf O O O O O O O O O Hf Hf O Hf Hf O O Hf O Hf O O O Hf O Hf Hf O O O O O O Hf Hf O O O Hf Hf O O Hf O Hf O O Hf O O O Hf O O O O Hf Hf O Hf O O O Hf O O O O Hf Hf La Y O O O Y O O O O Y La O Y O O O La La O", "tags": "10001001100001100100101100100110101011111001100111110011100001001111001122121112221222121112211211212121222122111212121122221221111222112111212111111111111111111111", "positions_angstrom": [[6.461, 9.042, 9.699], [10.329, 9.98, 5.247], [3.38, 1.358, 5.95], [6.757, 5.049, 8.143], [0.524, 9.528, 9.898], [6.169, 8.656, 5.446], [4.841, 9.188, 7.629], [3.701, 9.116, 11.614], [7.447, 1.187, 11.492], [3.032, 5.545, 5.021], [8.821, 7.913, 5.322], [7.364, 7.682, 5.99], [7.902, 3.769, 6.175], [8.62, 7.645, 10.037], [3.338, 2.101, 10.271], [0.332, 0.782, 6.065], [10.494, 8.426, 7.355], [4.244, 2.064, 8.927], [10.331, 9.633, 8.444], [9.469, 2.91, 8.171], [9.197, 5.164, 9.898], [4.723, 3.605, 8.771], [5.242, 5.467, 10.409], [5.296, 0.835, 9.202], [10.488, 4.592, 6.466], [1.016, 7.548, 5.056], [9.968, 3.824, 9.423], [3.54, 8.05, 5.684], [9.413, 3.357, 6.61], [8.038, 2.574, 11.043], [0.833, 7.469, 14.247], [0.295, 0.471, 7.668], [9.621, 2.76, 10.627], [10.304, 8.426, 5.725], [4.078, 0.166, 12.047], [1.853, 0.997, 5.629], [0.9, 9.898, 11.433], [7.517, 5.992, 11.757], [3.036, 1.458, 11.722], [1.967, 6.048, 12.101], [0.73, 6.264, 13.092], [9.912, 2.078, 5.743], [6.963, 6.157, 5.686], [6.983, 3.403, 10.131], [0.91, 4.442, 8.944], [3.625, 4.202, 5.788], [1.872, 6.428, 7.187], [4.473, 8.023, 12.511], [7.805, 8.552, 8.991], [3.936, 9.104, 10.017], [5.943, 4.456, 9.417], [8.272, 5.173, 14.207], [3.558, 1.579, 7.557], [3.666, 2.724, 5.098], [5.666, 0.051, 14.828], [5.131, 9.718, 9.111], [1.526, 0.903, 11.577], [4.324, 0.111, 5.483], [2.386, 6.914, 5.703], [5.187, 4.408, 6.155], [7.48, 7.823, 7.589], [8.885, 6.357, 10.937], [4.714, 9.126, 6.027], [2.556, 3.998, 7.011], [6.645, 8.466, 16.338], [7.395, 4.907, 12.924], [4.993, 4.758, 14.832], [10.34, 9.771, 12.636], [6.7, 4.818, 6.532], [1.29, 4.928, 7.423], [9.967, 6.572, 12.091], [8.742, 9.825, 8.689], [6.208, 5.658, 23.756], [0.957, 8.412, 21.995], [4.383, 5.604, 19.724], [0.949, 5.685, 21.804], [9.519, 4.039, 16.347], [2.499, 9.819, 14.965], [8.064, 1.483, 14.585], [4.461, 8.414, 21.983], [4.46, 0.439, 21.798], [6.208, 0.408, 23.751], [9.398, 9.586, 15.78], [2.705, 5.66, 23.75], [9.71, 9.532, 22.293], [7.956, 1.695, 23.388], [3.088, 6.993, 19.387], [7.956, 6.944, 23.385], [1.138, 0.54, 19.743], [6.277, 4.462, 20.17], [2.819, 4.376, 20.188], [4.457, 1.697, 23.382], [4.456, 3.163, 21.993], [4.325, 0.48, 19.513], [5.959, 6.899, 19.348], [9.707, 8.097, 23.82], [3.29, 7.377, 16.558], [6.353, 8.574, 18.355], [6.205, 8.1, 23.807], [7.818, 0.704, 19.736], [4.457, 6.949, 23.377], [1.517, 4.249, 17.376], [6.205, 2.85, 23.817], [6.248, 9.745, 20.101], [0.953, 3.16, 21.992], [9.704, 5.655, 23.756], [7.963, 8.409, 21.995], [0.499, 9.762, 14.517], [9.702, 4.279, 22.285], [9.704, 2.848, 23.813], [5.919, 5.698, 15.746], [9.557, 4.761, 19.916], [7.799, 5.811, 19.706], [2.704, 4.28, 22.285], [8.443, 2.363, 18.862], [2.711, 8.099, 23.806], [2.554, 8.335, 18.139], [9.711, 0.407, 23.764], [2.693, 3.171, 18.617], [9.693, 10.152, 19.985], [2.705, 2.849, 23.812], [2.71, 9.532, 22.281], [7.963, 0.434, 21.807], [4.458, 5.684, 21.8], [0.576, 4.931, 14.061], [0.956, 1.696, 23.384], [2.712, 0.408, 23.749], [3.673, 5.614, 14.415], [4.486, 9.396, 18.082], [7.668, 4.741, 17.989], [6.324, 3.162, 18.214], [6.207, 4.281, 22.287], [7.954, 3.156, 21.993], [0.954, 6.946, 23.384], [0.698, 2.242, 18.766], [5.98, 1.733, 19.606], [7.955, 5.684, 21.803], [9.895, 3.673, 18.254], [0.774, 7.395, 17.41], [2.713, 9.669, 20.094], [0.953, 0.437, 21.803], [7.785, 10.124, 18.016], [6.214, 9.532, 22.282], [7.376, 0.21, 15.927], [2.992, 1.551, 15.358], [9.714, 3.085, 14.451], [4.519, 4.196, 18.196], [4.794, 3.222, 15.207], [5.797, 4.687, 13.278], [1.688, 5.972, 15.921], [3.692, 1.574, 17.762], [6.657, 1.789, 16.885], [0.662, 1.319, 14.778], [3.421, 2.381, 12.966], [9.8, 8.953, 17.878], [8.056, 6.215, 16.178], [2.122, 8.904, 11.842], [4.006, 5.855, 12.096], [2.802, 1.703, 20.103], [8.001, 3.438, 12.501], [8.289, 7.416, 18.509], [4.555, 8.378, 15.015], [6.042, 1.687, 13.245], [1.218, 9.976, 18.036]]}, "run_times": ["melt and quench of 2 cells with the learned potential PET-MAD, 64 runs (164 atoms): 2,555 to 6,030 s each on 4 vCPUs (AMD EPYC, Intel Xeon).", "r²SCAN relaxation, 128 runs (164 atoms): 91 to 1,056 s each on 16 vCPUs (AMD EPYC, Intel Xeon).", "HSE06 single point, 4 runs (164 atoms): 394 to 1,043 s each on 16 vCPUs (AMD EPYC, Intel Xeon)."]}